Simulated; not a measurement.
{"formula": "V4GaAlN2", "space_group": "P-6m2", "property": "electric field gradients and quadrupole couplings", "method": {"name": "r²SCAN", "program": "dft", "known_error": "In our tests on 74 crystals, none a known magnet or with a U, 83 quadrupole couplings lay typically 10% from the measured ones, but small ones can be far off, and in four salts with nearly degenerate d orbitals Fe's Mössbauer splittings were mostly 1.6 to 3 times too large."}, "notes": ["The gradients are for atoms at rest. Vzz is the tensor's principal value of largest size. A coupling is the size of eQVzz/h, for the isotope's tabulated quadrupole moment Q (Stone, IAEA, INDC(NDS)-0833, 2021). A site's number counts its element's sites in the structure's order.", "The gradients are those of the magnetic state, whose order, uneven filling of the orbitals or slight distortion can give a site a gradient or an asymmetry that the structure's symmetry forbids. Where it makes a site's atoms differ, the largest is given. An NQR line leaves out the hyperfine field of that order, which would split it.", "The remaining notes are on the crystal's structure and ground state.", "r²SCAN can give a metal moments that are too large, or that the real one lacks, and can choose the wrong order."], "caution": "Some of these results are doubtful; see the notes after them.", "values": {"sites": {"V1": {"Vzz_1e21_V_per_m2": -0.94, "asymmetry": 0.52, "isotope": "51V", "quadrupole_coupling_size_MHz": 1.18, "highest_NQR_line_MHz": 0.247}, "V2": {"Vzz_1e21_V_per_m2": -0.47, "asymmetry": 0.5, "isotope": "51V", "quadrupole_coupling_size_MHz": 0.588, "highest_NQR_line_MHz": 0.123}, "Ga": {"Vzz_1e21_V_per_m2": -13.4, "asymmetry": 0.07, "isotope": "69Ga", "quadrupole_coupling_size_MHz": 55.6, "highest_NQR_line_MHz": 27.8}, "Al": {"Vzz_1e21_V_per_m2": -3.67, "asymmetry": 0.08, "Vzz_axis": "along c", "isotope": "27Al", "quadrupole_coupling_size_MHz": 13.0, "highest_NQR_line_MHz": 3.9}, "N": {"Vzz_1e21_V_per_m2": 0.34, "asymmetry": 0.28, "isotope": "14N", "quadrupole_coupling_size_MHz": 0.169, "highest_NQR_line_MHz": 0.139}}}, "structure": {"cell": {"a": 2.862, "c": 13.137}, "sites": [["V", "2g", 0, 0, 0.3348], ["V", "2h", "1/3", "2/3", 0.1614], ["Ga", "1a", 0, 0, 0], ["Al", "1d", "1/3", "2/3", 0.5], ["N", "2i", "2/3", "1/3", 0.2478]], "relaxed_in": "r²SCAN", "starting_structure": "a calculated one, made by putting other elements into a structure from the Materials Project or the Crystallography Open Database and relaxing it with the learned potential PET-OMat"}, "ground_state": {"method": "r²SCAN", "program": "dft", "energy_above_hull_meV_per_atom": 46, "magnetic_order": "antiferromagnetic"}, "notes_on_the_results": {"notes": ["By Löwdin's projections, Al's p orbital along the axis of Vzz holds 1.02 electrons, and the two across it 0.70 each on average. These counts move charge from anions to cations, so they compare only between sites with like neighbours, and to about 0.03 electron. In our tests such counts followed large changes of a gradient, but not always those of about 10%.", "At V1, V2, Ga and N, a coarser mesh of k-points may change the gradient by up to a quarter, or by 0.04 × 10²¹ V/m² where it is small.", "The remaining notes are on the crystal's structure and ground state.", "In its magnetic order, a distortion strains the crystal by up to 0.3%, which is averaged out in the structure that is given."]}, "run_times": {"this_property": ["r²SCAN single point with electric field gradients, 2 runs (16 atoms, spin-polarised): 54 s (480 k-points) and 97 s (1,008 k-points) on 16 vCPUs (AMD EPYC).", "r²SCAN single point (16 atoms, 648 k-points, spin-polarised): 1.7 min on 16 vCPUs (AMD EPYC).", "Together these used 67 vCPU-minutes."]}}